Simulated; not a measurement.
{"formula": "FrLi5(BO3)2", "space_group": "C2/c", "property": "refractive index and optical absorption", "method": {"name": "r²SCAN by independent particles, moved to HSE06's gap, without excitons, local fields, phonons or spin–orbit coupling", "program": "dft", "known_error": "In our tests on 54 crystals with direct gaps over 1.2 eV, it missed the refractive index measured below the gap by 3% on average, while Abbe numbers were about a quarter too high, and absorption near the edge was often only half the measured."}, "notes": ["The remaining notes are on the crystal's structure and ground state.", "Nearly all the compounds of Fr from which the hull is built are copies of like elements' compounds, so a missing competing phase is likelier than usual.", "The gap in r²SCAN is typically 20 to 30% too narrow, by our tests."], "structure": {"cell": {"a": 11.862, "b": 9.326, "c": 8.246, "beta": 133.43}, "sites": [["Fr", "4e", 0, 0.3038, 0.25], ["Li", "4a", 0, 0, 0], ["Li", "8f", 0.1015, 0.3666, 0.7319], ["Li", "8f", 0.1125, 0.1808, 0.9576], ["B", "8f", 0.2404, 0.0719, 0.8124], ["O", "8f", 0.108, 0.1525, 0.7174], ["O", "8f", 0.1179, 0.3864, 0.9893], ["O", "8f", 0.2207, 0.0492, 0.1984]], "relaxed_in": "r²SCAN", "starting_structure": "a guess, made by putting other elements into another crystal's structure, with its cell estimated from like compounds, by learned potentials and a fit to DFT's volumes"}, "values": {"refractive_index_at_long_wavelengths": 1.61, "electronic_permittivity": 2.59, "refractive_index_at_589_nm": 1.62, "refractive_index_at_589_nm_by_polarisation": {"at 18° from c": 1.61, "along b": 1.63, "at 62° from a": 1.64}, "birefringence_at_long_wavelengths": 0.029, "birefringence_at_589_nm": 0.029, "abbe_number": 60, "onset_of_direct_absorption_at_1_per_μm_eV": 5.96, "onset_above_band_gap_eV": 1.1, "onset_of_direct_absorption_at_10_per_μm_eV": 7.66, "direct_absorption_at_589_nm_per_μm": 0, "efficiency_of_an_ideal_solar_cell_0.5_μm_thick_by_direct_absorption_percent": 0.0}, "ground_state": {"method": "r²SCAN", "program": "dft", "energy_above_hull_meV_per_atom": 0, "magnetic_order": "none"}, "notes_on_the_results": {"notes": ["Every transition is moved up by 0.99 eV, which makes the least direct gap 4.85 eV, as in HSE06. That is also its band gap.", "The transition across r²SCAN's least direct gap, at Γ, is forbidden or nearly so: its Kane energy 2|p|²/m is under 0.01 eV. No transition at that point up to 3.0 eV higher has a mean Kane energy of 1 eV.", "Direct absorption that is under 1 per μm, but can still matter in a thick piece, begins at the least direct gap of 4.85 eV.", "Some polarisation reaches 1 per μm at 5.80 eV, and at 6.31 eV all of them do, a spread of 0.51 eV. The first polarisation lies along b and the last at 19° from c, 90° apart.", "Up to 12 eV, the mean ε₂, smoothed by 0.1 eV, has a peak of 3.2 at 10.4 eV.", "The onsets share the error of HSE06's gap. In our tests on crystals other than halides to which it gave 4 to 6 eV, HSE06 missed 14 measured band gaps by 0.4 eV on average, nearly always too narrow, and 28 edges of absorption by as much, either way."]}, "run_times": {"this_property": ["HSE06 single point with band energies (28 atoms, 16 k-points, bands at 2 k-points): 21 s on 16 vCPUs (Intel Xeon).", "r²SCAN single point with independent-particle optics, 2 runs (28 atoms, 60 k-points): 13 s (1 k-point for the optics, 46 empty bands) and 4.3 min (76 empty bands, k·p interpolation between the k-points) on 16 vCPUs.", "Together these used 78 vCPU-minutes."]}}